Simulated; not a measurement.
{"formula": "Bi4As2S3", "space_group": "P-3m1", "property": "refractive index and optical absorption", "method": {"name": "r²SCAN+rVV10 by independent particles, moved to HSE06's gap, without excitons, local fields, phonons or spin–orbit coupling", "program": "dft", "known_error": "In our test on PbTe, whose gap spin–orbit coupling nearly closes, this method falsely made it a solar cell of 28% efficiency."}, "notes": ["Local fields would lower the index and the absorption most for light polarised perpendicular to its layers. In our tests on four layered semiconductors, that index less the one within the layers was 0.2 to 0.6 too high, so a large birefringence may be half the real one, and a small one many times too small or of the wrong sign. If p, d or f levels of Bi form a band edge, spin–orbit coupling mixes them, which can brighten a weak or forbidden transition, though not one that parity forbids.", "The onsets share the error of HSE06's gap. In our tests on 56 compounds of Tl, Pb or Bi, HSE06 without spin–orbit coupling missed the measured gap by 0.5 eV on average, and was usually too wide.", "The remaining notes are on the crystal's structure and ground state.", "Without spin–orbit coupling, the gap in r²SCAN+rVV10 of a compound of Pb, Bi or Po can be far wider than the real one, as it is in PbTe and Bi₂Te₃.", "With spin–orbit coupling a gap in r²SCAN+rVV10 is usually too narrow, so it needn't be nearer the real one than the gap without."], "caution": "Some of these results are doubtful; see the notes after them.", "values": {"refractive_index_at_long_wavelengths": 5.23, "electronic_permittivity": 27.4, "refractive_index_at_589_nm": 7.57, "refractive_index_at_589_nm_by_polarisation": {"across c": 7.75, "along c": 7.43}, "birefringence_at_long_wavelengths": 0.502, "birefringence_at_589_nm": 0.326, "abbe_number": null, "onset_of_direct_absorption_at_1_per_μm_eV": 1.17, "onset_above_band_gap_eV": 0.26, "onset_of_direct_absorption_at_10_per_μm_eV": 1.38, "direct_absorption_at_589_nm_per_μm": 80, "efficiency_of_an_ideal_solar_cell_0.5_μm_thick_by_direct_absorption_percent": 23.7}, "structure": {"cell": {"a": 4.109, "c": 16.236}, "sites": [["Bi", "2c", 0, 0, 0.334], ["Bi", "2d", "1/3", "2/3", 0.1126], ["As", "2d", "1/3", "2/3", 0.7886], ["S", "1a", 0, 0, 0], ["S", "2d", "1/3", "2/3", 0.418]], "relaxed_in": "r²SCAN+rVV10", "starting_structure": "a calculated one from the Alexandria database"}, "ground_state": {"method": "r²SCAN+rVV10", "program": "dft", "energy_above_hull_meV_per_atom": 60, "magnetic_order": "none"}, "notes_on_the_results": {"notes": ["Spin–orbit coupling takes much of HSE06's gap, so this spectrum, which lacks it, may be far from the real one.", "Every transition is moved up by 0.15 eV, which makes the least direct gap 1.09 eV, as in HSE06. The band gap in HSE06 is 0.91 eV, and without phonons nothing is absorbed between the two.", "The transition across r²SCAN+rVV10's least direct gap, at Γ, is weak: its Kane energy 2|p|²/m is 0.21 eV, as a mean over polarisations (0.00 across c and 0.63 along c). The first transition at that point whose mean Kane energy is 1 eV or more lies 0.37 eV higher.", "Up to 8 eV, the mean ε₂, smoothed, has a peak of 63 at 2.2 eV.", "Light of 589 nm lies above the direct gap, so the index there is the real part of a complex one, which we haven't tested and which can change fast with the wavelength. The mean index doesn't rise from 656 nm to 486, where it is 7.14 and 4.94, so it has no Abbe number.", "Sunlight (AM1.5G) offers 52.1 mA/cm² above the band gap of 0.91 eV, of which a film 500 nm thick on a mirror, with no reflection at its front, absorbs 41.7 by direct transitions. With only the radiative loss of a perfect absorber with that gap, a film's efficiency would be 23.7%.", "Spin–orbit coupling, which is left out, narrows the least direct gap by 0.81 eV, and may move the onsets by as much. A solar cell's efficiency could be far from this one.", "Spin–orbit coupling may invert these bands, which would make this spectrum's edge false.", "The remaining notes are on the crystal's structure and ground state.", "The crystal's relaxation moved far from the starting structure."]}, "run_times": {"this_property": ["HSE06 single point with band energies (9 atoms, 98 k-points, bands at 6 k-points): 2.4 min on 16 vCPUs (AMD EPYC).", "r²SCAN+rVV10 single point with independent-particle optics, 2 runs (9 atoms, 225 k-points): 12 s (1 k-point for the optics, 15 empty bands) and 90 s (44 empty bands) on 4 vCPUs (AMD EPYC).", "Together these used 45 vCPU-minutes."]}}